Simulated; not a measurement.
{"formula": "Li2ThSnSe4", "space_group": "P2/m", "property": "band gap", "method": {"name": "HSE06, without phonons or spin–orbit coupling, but for the values that name the coupling", "program": "dft", "known_error": "In our tests on 150 semiconductors to which it gave 1 to 4 eV, HSE06 missed the measured gap by 0.3 eV on average, and was up to about 1 eV too narrow in ionic ones."}, "notes": ["The change that spin–orbit coupling makes to the gap is from HSE06 made self-consistent with it.", "Coordinates of k are in the reciprocal axes of the conventional cell."], "values": {"band_gap_eV": 1.2, "gap_type": "indirect", "valence_top_at": "zone-boundary point k = (0, 0.5, 0)", "conduction_bottom_at": "Γ", "least_direct_gap_eV": 1.43, "least_direct_gap_at": "zone-boundary point k = (0.5, 0, −0.5)", "band_gap_with_spin_orbit_eV": 1.19, "least_direct_gap_with_spin_orbit_eV": 1.43}, "structure": {"cell": {"a": 6.805, "b": 4.201, "c": 7.332, "beta": 110.22}, "sites": [["Li", "1a", 0, 0, 0], ["Li", "1f", 0, 0.5, 0.5], ["Th", "1e", 0.5, 0.5, 0], ["Sn", "1g", 0.5, 0, 0.5], ["Se", "2m", 0.2409, 0, 0.7528], ["Se", "2n", 0.2413, 0.5, 0.2373]], "relaxed_in": "r²SCAN+rVV10", "starting_structure": "a calculated one from the Alexandria database"}, "ground_state": {"method": "r²SCAN+rVV10", "program": "dft", "energy_above_hull_meV_per_atom": 51, "band_gap_eV": 0.98, "band_gap_with_spin_orbit_eV": 0.97, "magnetic_order": "none"}, "run_times": {"this_property": ["HSE06 single point with band energies, 2 runs (8 atoms): 12 s (24 k-points, bands at 1 k-point) and 29 s (80 k-points, bands at 4 k-points) on 16 vCPUs (Intel Xeon).", "HSE06+SOC single point with band energies (8 atoms, 24 k-points, bands at 1 k-point): 66 s on 16 vCPUs (Intel Xeon).", "Together these used 29 vCPU-minutes."]}}